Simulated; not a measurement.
{"formula": "Sc6Pd5Ge", "space_group": "Immm", "property": "Bader charges", "method": {"name": "r²SCAN, with Bader's analysis of the density", "program": "our DFT code", "known_error": "In our tests on over 100 crystals, our DFT code's and VASP's mean charges of an element differed by 0.01 e in the median, and by about 0.3 e at most, in perchlorates, where our DFT code's match a calculation with all the electrons."}, "notes": ["A Bader charge is not an oxidation state: in a salt it's usually smaller, and in an alloy it also counts how the atoms share the space.", "Our own script averages the atoms' charges, and gives any maximum of the density on a bond between two like atoms of a non-metal or metalloid to those atoms.", "Electrons between the atoms, as in an electride, count as an atom's unless the density has a maximum there."], "values": {"mean_charges_e": {"Sc": 1.59, "Pd": -1.59, "Ge": -1.56}, "mean_basin_volumes_Å3": {"Sc": 11.0, "Pd": 25.0, "Ge": 25.6}}, "structure": {"cell": {"a": 4.664, "b": 6.614, "c": 14.029}, "sites": [["Sc", "4g", 0, 0.2475, 0], ["Sc", "8l", 0, 0.2508, 0.3326], ["Pd", "2b", 0, 0.5, 0.5], ["Pd", "4i", 0, 0, 0.1659], ["Pd", "4j", 0.5, 0, 0.3315], ["Ge", "2c", 0.5, 0.5, 0]], "relaxed_in": "r²SCAN", "starting_structure": "a calculated one from the Alexandria database"}, "ground_state": {"method": "r²SCAN", "program": "our DFT code", "energy_above_hull_meV_per_atom": 28, "magnetic_order": "none"}, "run_times": {"this_property": ["Our DFT code, r²SCAN single point with Bader charges (12 atoms, 432 k-points): 14 s on 16 vCPUs (AMD EPYC)."]}}